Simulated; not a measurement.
{"material": "amorphous Hf₅₅Nb₂₅Mg₁₂Al₈ oxide", "family": "amorphous high-κ oxides", "design": {"base": "Hf", "second": "Mg", "second_percent": 12, "third": "Al", "third_percent": 8, "fourth": "Nb", "fourth_percent": 25, "nitrogen": 0}, "nominal_atomic_percent": {"Al": 2.7, "Hf": 18.55, "Mg": 4.05, "Nb": 8.43, "O": 66.27}, "method": "One cell of this glass, which learned potentials quenched from the melt and DFT then relaxed. One cell's values scatter about the glass's. Springs kept the hot anions from pairing. So fast a quench leaves more disorder than a real glass has, and the composition may really crystallise or unmix. VASP then calculated the cells in r²SCAN+rVV10 at one k-point, without spin. A cell counts as relaxed if no force is over 0.15 eV/Å. A learned potential proposes how the ions follow a strain or a field, and directions in which it slides are pinned. That can leave one cell's modulus a fifth too high. The moduli are Voigt's averages, an upper bound. Neighbours are counted within 1.32 times the cation's usual distance to its three nearest anions, and their means are over the cations. The mean bond length averages each kind of bond's median. The formation energy is from the elements' crystals and molecules, whose runs had their own cutoff and k-meshes, with no correction. The electrons' responses are plain r²SCAN's. The spectrum is of independent electrons on a finer mesh, with the empty bands raised by HSE06's shift. Tauc's line is fitted where α is 30,000 to 200,000 per cm, and no gap is given where it ends well below the cells' lowest transitions. The index is at 633 nm, from ε∞ in a finite field, with that spectrum's dispersion.", "check_against_measurements": {"summary": "Against measurements on dense films and bulk glasses of oxides and oxynitrides, this method's mean error, and its root-mean-square error in a change, were: density 1% low and 5% (45 cases); Young's modulus 18% low and 21% (29 cases); index 1% high and 3% (34 cases); dielectric constant κ 3% low and 37% (76 cases); Tauc gap 13% low and 23% (31 cases, and 1 with no value). Over amorphous materials of all sorts, they were 1% high and 2% for 50 bond lengths, and 1% high and 13% for 53 coordination numbers. No formation energy or thermal conductivity was compared.", "properties": {"density": {"bar": "met", "least_change_taken_as_resolved": "12%"}, "Young's modulus": {"bar": "missed, with an error in a change of 21% (23% among films), against a bar of 11% and 64% for predicting no change", "least_change_taken_as_resolved": "26%"}, "refractive index": {"bar": "missed, with an error in a change of 4.1% among films, against a bar of 3.5% and 19% for predicting no change", "least_change_taken_as_resolved": "7%"}, "dielectric constant κ": {"bar": "missed, with an error in a change of 37% (45% among films), against a bar of 15% and 90% for predicting no change", "least_change_taken_as_resolved": "57%"}, "Tauc gap": {"bar": "missed, with an error in a change of 23%, against a bar of 9% and 39% for predicting no change", "least_change_taken_as_resolved": "26%"}, "mean bond length": {"bar": "missed, with an error in a change of 2.7% among films, against a bar of 2% and 22% for predicting no change", "least_change_taken_as_resolved": "4%"}, "mean coordination number": {"bar": "missed, with an error in a change of 13% (15% among films), against a bar of 10% and 69% for predicting no change", "least_change_taken_as_resolved": "17%"}}}, "atoms_in_the_cell": {"Al": 3, "Hf": 19, "Mg": 4, "Nb": 9, "O": 69}, "density_g_per_cm3": 7.197, "youngs_modulus_gpa": 110.89, "mean_coordination": 6.057, "mean_bond_length_angstrom": 2.052, "formation_energy_ev_per_atom": -3.356, "static_dielectric_constant": 17.338, "refractive_index": 2.085, "tauc_gap_ev": 4.18, "bulk_modulus_gpa": 98.163, "shear_modulus_gpa": 42.269, "electronic_dielectric_constant": 4.191, "hse06_gap_between_levels_at_gamma_ev": 4.101, "failures": [], "structure_from_the_learned_potential": {"cubic_cell_side_angstrom": 10.841, "positions_angstrom": {"Al": [[4.185, 0.353, 10.153], [8.725, 9.222, 5.375], [4.004, 0.354, 6.723]], "Hf": [[1.654, 6.399, 9.65], [9.666, 7.028, 7.21], [0.99, 5.016, 1.602], [2.945, 8.318, 1.077], [6.551, 1.881, 10.707], [3.781, 8.555, 8.019], [9.385, 7.519, 3.11], [4.692, 4.84, 4.438], [9.397, 1.439, 5.357], [1.734, 2.6, 4.76], [9.16, 7.852, 10.454], [0.645, 4.12, 7.581], [0.93, 10.317, 3.037], [5.536, 5.712, 1.022], [0.98, 10.77, 6.696], [0.897, 9.652, 9.757], [6.754, 7.331, 8.26], [8.952, 10.272, 8.418], [0.428, 5.64, 4.753]], "Mg": [[6.029, 7.721, 4.957], [9.287, 4.789, 10.351], [9.063, 0.216, 0.983], [4.217, 2.439, 2.398]], "Nb": [[2.928, 8.305, 4.784], [6.542, 10.447, 3.331], [8.436, 3.472, 2.369], [5.72, 2.932, 6.861], [7.858, 4.892, 5.304], [6.048, 8.935, 0.17], [8.392, 2.591, 8.559], [4.165, 4.807, 8.566], [1.704, 1.496, 0.899]], "O": [[5.656, 1.111, 2.933], [6.518, 5.879, 4.368], [6.904, 7.14, 0.117], [5.222, 8.248, 9.394], [7.24, 9.815, 1.578], [6.052, 0.01, 10.233], [0.227, 1.154, 4.154], [7.687, 3.605, 6.959], [4.634, 4.598, 2.42], [0.881, 4.053, 3.519], [7.76, 3.55, 10.19], [0.499, 6.158, 7.955], [8.076, 8.802, 7.006], [4.6, 1.872, 0.367], [3.279, 6.541, 8.229], [4.879, 7.605, 1.398], [0.35, 7.758, 10.455], [2.011, 3.31, 1.042], [9.07, 5.478, 3.883], [5.366, 1.268, 6.154], [1.813, 9.376, 7.817], [5.266, 9.359, 3.996], [4.155, 6.867, 4.45], [3.565, 3.089, 4.208], [9.896, 3.998, 1.456], [9.972, 3.576, 8.818], [8.436, 1.06, 9.796], [4.645, 4.613, 6.493], [10.808, 1.138, 1.31], [0.442, 6.568, 2.936], [6.404, 2.237, 8.638], [2.525, 1.176, 6.2], [7.149, 4.608, 1.776], [9.765, 9.838, 10.522], [9.94, 10.359, 6.067], [9.097, 6.88, 1.311], [8.487, 1.139, 7.228], [4.5, 4.859, 10.452], [5.423, 7.862, 6.891], [5.926, 5.541, 8.506], [2.498, 8.761, 2.999], [9.957, 5.03, 6.233], [7.979, 0.053, 4.597], [0.136, 2.29, 6.421], [1.481, 9.846, 1.012], [10.185, 8.621, 8.379], [4.26, 9.813, 0.536], [8.724, 6.436, 9.041], [0.031, 0.278, 8.504], [7.763, 6.303, 6.573], [8.684, 3.0, 4.247], [3.701, 9.515, 6.099], [2.637, 8.356, 9.878], [4.201, 2.948, 8.115], [1.399, 9.725, 4.923], [4.161, 10.649, 8.397], [1.705, 4.339, 5.866], [2.452, 1.084, 2.589], [2.415, 6.325, 0.85], [6.289, 3.572, 4.976], [7.917, 1.83, 1.551], [10.032, 9.427, 2.787], [7.767, 8.391, 4.099], [2.349, 0.667, 10.135], [9.963, 7.681, 5.277], [0.293, 5.253, 10.619], [2.142, 4.392, 8.883], [1.753, 7.071, 5.424], [7.63, 8.975, 9.512]]}}, "structure_relaxed_by_dft": {"cubic_cell_side_angstrom": 10.833, "positions_angstrom": {"Al": [[4.176, 0.365, 10.133], [8.725, 9.209, 5.363], [4.003, 0.363, 6.728]], "Hf": [[1.647, 6.402, 9.647], [9.658, 7.025, 7.216], [0.996, 5.011, 1.599], [2.947, 8.318, 1.07], [6.525, 1.901, 10.704], [3.772, 8.536, 8.007], [9.366, 7.498, 3.104], [4.694, 4.841, 4.433], [9.377, 1.434, 5.366], [1.735, 2.598, 4.744], [9.156, 7.866, 10.445], [0.64, 4.112, 7.566], [0.935, 10.307, 3.037], [5.533, 5.713, 1.004], [0.983, 10.774, 6.682], [0.901, 9.663, 9.743], [6.74, 7.29, 8.29], [8.94, 10.259, 8.398], [0.437, 5.646, 4.751]], "Mg": [[6.023, 7.704, 4.975], [9.264, 4.816, 10.364], [9.065, 0.322, 0.879], [4.227, 2.42, 2.424]], "Nb": [[2.942, 8.315, 4.772], [6.541, 10.404, 3.335], [8.434, 3.497, 2.38], [5.726, 2.923, 6.847], [7.864, 4.883, 5.314], [6.036, 8.945, 0.157], [8.392, 2.597, 8.57], [4.137, 4.773, 8.556], [1.725, 1.485, 0.906]], "O": [[5.657, 1.079, 2.929], [6.517, 5.879, 4.374], [6.89, 7.108, 0.043], [5.206, 8.256, 9.38], [7.22, 9.774, 1.577], [6.047, 0.028, 10.217], [0.227, 1.136, 4.18], [7.704, 3.581, 6.944], [4.652, 4.584, 2.419], [0.896, 4.057, 3.511], [7.755, 3.556, 10.185], [0.499, 6.152, 7.948], [8.078, 8.779, 7.0], [4.571, 1.869, 0.378], [3.274, 6.525, 8.231], [4.885, 7.614, 1.384], [0.357, 7.768, 10.453], [2.005, 3.303, 1.033], [9.058, 5.442, 3.849], [5.374, 1.259, 6.144], [1.807, 9.375, 7.806], [5.239, 9.328, 3.996], [4.147, 6.85, 4.435], [3.57, 3.085, 4.214], [9.896, 3.997, 1.459], [9.945, 3.619, 8.807], [8.427, 1.062, 9.803], [4.634, 4.589, 6.489], [10.815, 1.144, 1.343], [0.433, 6.56, 2.93], [6.398, 2.263, 8.637], [2.53, 1.188, 6.192], [7.149, 4.626, 1.757], [9.766, 9.847, 10.508], [9.93, 10.337, 6.083], [9.082, 6.862, 1.297], [8.465, 1.135, 7.235], [4.491, 4.838, 10.44], [5.412, 7.826, 6.894], [5.916, 5.497, 8.494], [2.48, 8.745, 2.987], [9.945, 5.031, 6.221], [7.979, 0.041, 4.594], [0.131, 2.291, 6.426], [1.493, 9.868, 1.013], [10.18, 8.617, 8.385], [4.251, 9.816, 0.522], [8.724, 6.437, 9.03], [0.022, 0.285, 8.493], [7.75, 6.284, 6.59], [8.688, 2.99, 4.252], [3.711, 9.517, 6.099], [2.634, 8.349, 9.866], [4.183, 2.911, 8.096], [1.423, 9.727, 4.923], [4.159, 10.638, 8.394], [1.704, 4.341, 5.857], [2.454, 1.098, 2.621], [2.419, 6.325, 0.854], [6.3, 3.566, 4.971], [7.894, 1.855, 1.543], [10.044, 9.388, 2.835], [7.745, 8.387, 4.094], [2.339, 0.659, 10.111], [9.939, 7.647, 5.258], [0.287, 5.257, 10.612], [2.131, 4.379, 8.875], [1.762, 7.082, 5.422], [7.622, 8.979, 9.513]]}}, "run_times": ["melt and quench on the learned potential PET-MAD-S 1.6 (with VASP's single points, to correct its pressure), 6 runs (98 to 104 atoms): 3,915 to 9,745 s each on 4 vCPUs (AMD EPYC, Intel Xeon).", "r²SCAN+rVV10 relaxation in VASP, 6 runs (98 to 104 atoms): 303 to 1,002 s each on 16 vCPUs (AMD EPYC, Intel Xeon).", "r²SCAN response to a field in VASP, 4 runs (98 to 104 atoms): 1,710 to 3,295 s each on 16 vCPUs (AMD EPYC).", "r²SCAN+rVV10 force constants in VASP, 4 runs (98 to 104 atoms): 604 to 1,312 s each on 16 vCPUs (AMD EPYC, Intel Xeon).", "r²SCAN+rVV10 elastic constants in VASP, 6 runs (98 to 104 atoms): 1,040 to 1,584 s each on 16 vCPUs (AMD EPYC, Intel Xeon).", "HSE06 levels in VASP, 4 runs (98 to 104 atoms): 202 to 304 s each on 16 vCPUs (AMD EPYC, Intel Xeon).", "r²SCAN optical spectrum in VASP, 4 runs (98 to 104 atoms): 876 to 1,064 s each on 16 vCPUs (AMD EPYC, Intel Xeon)."]}